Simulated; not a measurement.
{"formula": "Ti4SbAs2P", "space_group": "P-3m1", "property": "magnetic moments under pressure", "method": {"name": "r²SCAN, from cells of slightly less and more volume with the shape and atoms relaxed, at 0 K", "program": "dft", "known_error": "In our tests of r²SCAN on three strongly magnetic metals, the net moment's fall with pressure was within 12% of the measured one in two of them, but three times too small in YFe₂, and in 29 crystals whose d ln m/d ln V was 1 or more, another meta-GGA found no magnetic order in half, and typically differed by a factor of two in the rest."}, "notes": ["The values leave out spin–orbit coupling."], "caution": "The crystal's structure or ground state is in some doubt; see the notes after the results.", "values": {"log_moment_slope_with_log_volume": 8.68, "hydrostatic_bulk_modulus_GPa": 111}, "structure": {"cell": {"a": 3.636, "c": 12.542}, "sites": [["Ti", "2d", "1/3", "2/3", 0.1447], ["Ti", "2d", "1/3", "2/3", 0.3974], ["Sb", "1a", 0, 0, 0], ["As", "2d", "1/3", "2/3", 0.7338], ["P", "1b", 0, 0, 0.5]], "relaxed_in": "r²SCAN", "starting_structure": "a calculated one from the Open Quantum Materials Database"}, "ground_state": {"method": "r²SCAN", "program": "dft", "energy_above_hull_meV_per_atom": 93, "magnetic_order": "antiferromagnetic"}, "notes_on_the_results": {"notes": ["With 2% less and more volume (steps of 0.02 in ln V), and the shape and atoms relaxed, in the same magnetic order, the pressure changes by +2.28 and −2.15 GPa, which is a bulk modulus of 111 GPa. Each 1% of volume changes a by 0.37% and c by 0.26%.", "The integral of the spin density's size, which is 0.23 μB per atom, changes by −21.11% when squeezed and by +13.61% when stretched, so d ln m/d ln V is 8.68.", "The remaining notes are on the crystal's structure and ground state.", "DFT often gives a metal weak moments that the real one lacks, so this one's may not be real."]}, "run_times": {"this_property": ["r²SCAN relaxation in a fixed cell, 6 runs (16 atoms, 392 k-points, spin-polarised): from 36 s (4 steps) to 62 s (3 steps) on 16 vCPUs (Intel Xeon), summing to 4.9 min."]}}